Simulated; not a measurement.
{"formula": "NbRh4Ga5", "space_group": "P4/mmm", "property": "orbital make-up of the electronic states", "method": {"name": "r²SCAN, with Löwdin's projections of the states", "program": "our DFT code", "known_error": "In our tests on 61 crystals, our DFT code and VASP agreed within 0.05 eV on a centre and 1 point on a share nine times in ten, but another choice of orbitals often changes a share by 10 to 60% of itself, and typically moves a centre by 0.1 eV, or by 0.3 for an early metal's d and 0.7 for a metal's p."}, "notes": ["Our DFT code projects the states on free atoms' orbitals, made orthogonal by Löwdin's method, and our own script averages over energy, so counts and shares are approximate.", "A shell's centre is the mean energy of the middle 80% of its filled states, over all its element's atoms, and its marks are the means around their 10% and 90% points. Its count includes its share of the bonds, so a formally empty shell has one too.", "Energies are from the Fermi level, and states are counted down to −12 eV, or −17 for Nb 4d, Ga 4s and Ga 4p. A shell may have gaps between its marks, so its centre is a mean and needn't be a level. Weight in a distant band can pull a mark far out, and the centre too.", "Densities of states are of both spins, and are converged to about 5%, except beside narrow peaks and in dips. Those at the Fermi level are averaged over about 0.1 eV, so beside a steep edge they take in its tail.", "The rest of the states lies in shells that aren't named, such as most elements' outer s, or in no orbital, as between the atoms. Most metals' empty p shells aren't projected on, so their neighbours' counts and shares take in part of that weight."], "values": {"filled_shells": {"Nb 4d": {"electrons_per_atom": 4.3, "centre_eV": -2.47, "lower_mark_eV": -6.0, "upper_mark_eV": -0.7}, "Rh 4d": {"electrons_per_atom": 8.4, "centre_eV": -3.19, "lower_mark_eV": -5.7, "upper_mark_eV": -1.5}, "Ga 4s": {"electrons_per_atom": 1.0, "centre_eV": -8.06, "lower_mark_eV": -10.2, "upper_mark_eV": -4.5}, "Ga 4p": {"electrons_per_atom": 2.0, "centre_eV": -4.62, "lower_mark_eV": -8.7, "upper_mark_eV": -1.6}}, "states_at_the_fermi_level_per_eV_per_atom": 0.3, "mean_states_per_eV_per_atom_in_ranges_from_the_fermi_level": {"−1.5 to 0 eV": 0.34, "−0.3 to 0 eV": 0.3, "0 to 0.3 eV": 0.37, "0 to 1.5 eV": 0.52}, "shares_at_the_fermi_level_percent": {"Rh 4d": 47, "Ga 4p": 22, "Nb 4d": 22, "Ga 4s": 6, "the rest": 4}, "states_at_the_fermi_level_per_eV_per_atom_of_its_element": {"Nb 4d": 0.66, "Rh 4d": 0.35, "Ga 4s": 0.034, "Ga 4p": 0.13}}, "structure": {"cell": {"a": 2.986, "c": 15.813}, "sites": [["Nb", "1a", 0, 0, 0], ["Rh", "2g", 0, 0, 0.2137], ["Rh", "2g", 0, 0, 0.4048], ["Ga", "1d", 0.5, 0.5, 0.5], ["Ga", "2h", 0.5, 0.5, 0.1179], ["Ga", "2h", 0.5, 0.5, 0.3081]], "relaxed_in": "r²SCAN", "starting_structure": "a calculated one from the Alexandria database"}, "ground_state": {"method": "r²SCAN", "program": "our DFT code", "energy_above_hull_meV_per_atom": 25, "magnetic_order": "none"}, "notes_on_the_results": {"notes": ["Within 1.5 eV of the Fermi level the density of states, per eV and atom and averaged over about 0.1 eV, is highest (0.72) at +0.40 eV. Within 1.5 eV of the Fermi level it is lowest (0.20) at −0.45 eV."]}, "run_times": {"this_property": ["Our DFT code, r²SCAN single point with density of states (10 atoms, 432 k-points, 2,420-point k-mesh for the density of states): 18 s on 16 vCPUs (AMD EPYC)."]}}